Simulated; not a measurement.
{"material": "amorphous SiO₂/largely crystalline HfO₂ with an oxide layer of 75% B and 25% Tm", "family": "dipole layers between amorphous silica and largely crystalline hafnia", "design": {"dopant": "Tm", "codopant": "B", "share": 75}, "added_cations_1e14_per_cm2": {"B": 5.44, "Tm": 1.81}, "method": "Learned potentials made this structure. NEP89 quenched the two films, and PET-MAD relaxed them, and then, with every mass set to 25 u, melted the middle of the stack at 5000 K, held it at 3200 K for 4.5 ps, cooled it to 1400 K in 9 ps and then to 100 K, and relaxed it. r²SCAN in our DFT code at 500 eV (PAW, Γ point, dipole correction) then relaxed it for up to 12 steps, towards 0.12 eV/Å. Atoms tagged 0 stayed where the potentials put them, and those tagged 2 moved as one body. The undoped stacks' and crystalline oxides' values were calculated beforehand in our DFT code, with the same PAW files. A threshold shift is the vacuum step of a blank, which is the same stack with a layer of HfO₂, less this stack's. The learned potential is poor for open 4f shells, so it melted Lu in place of Tm, and only the DFT relaxation tells the two apart. There Tm is trivalent, with its 4f electrons held in the core, so their levels are left out of the gap.", "check_against_measurements": "This method missed its check: for six elements, differences between mean shifts were 0.32 V off, where 0.25 was allowed and predicting no change gives 0.44. That supports a large change's direction, and not its size. The other quantities are unchecked. No measured shift was compared for B. No measured shift was compared for Tm.", "limits": "There is no silicon channel, gate metal or fixed charge, and the layer was put at the interface by hand. The potentials have no explicit long-range electrostatics. PET-MAD's energies favour large dipoles more than r²SCAN's do, so it probably exaggerates differences between layers. The slab's free faces can set its gap. The melt's height is fixed by an assumed volume for each oxide, which the added thickness mostly repeats.", "note": "This is one small glass. Its step scatters from glass to glass by 0.6 to 1.2 V, depending on the layer, so only the mean of many is a prediction. A state's shares are as our DFT code divides it among the atoms, and another division would give other shares.", "caution": "Some of these results are doubtful; see the notes after them.", "zero_of_the_shifts": "The blank only adds HfO₂ to HfO₂, which should shift nothing, yet its vacuum step lies 0.26 ± 0.05 V from that of the stack with no layer, for an unknown cause. So the zero of these shifts is unsure by about that much, and those from the blank were mostly more negative than the measured ones. This layer's mean shift is negative from the blank and positive from the stack with no layer, so the calculation doesn't show which way it moves a threshold.", "threshold_shift_of_all_cells_V": {"mean": -0.228, "standard_error": 0.086, "cells": 127, "mean_from_the_stack_with_no_layer": 0.036}, "r2SCAN": {"vacuum_step_hafnia_less_silica_eV": -1.339, "slab_gap_eV": 4.402, "highest_filled_state_shares": {"Si": 0.0, "O": 0.95, "Hf": 0.04, "B": 0.0, "Tm": 0.0}, "lowest_empty_state_shares": {"Si": 0.0, "O": 0.38, "Hf": 0.61, "B": 0.0, "Tm": 0.0}, "threshold_shift_V": -0.753, "largest_force_left_eV_per_angstrom": 0.054, "dopants": {"B": {"effective_coordination_number": 2.99, "oxygen_bond_angstrom": 1.373, "share_of_its_oxygens_on_Si": 0.29, "share_of_its_oxygens_on_Hf": 0.65}, "Tm": {"effective_coordination_number": 5.44, "oxygen_bond_angstrom": 2.233, "share_of_its_oxygens_on_Si": 0.45, "share_of_its_oxygens_on_Hf": 0.82}}, "Si_O_Si_bridges": 41, "oxygens_on_one_Si": 14, "O_O_bonds": 0}, "structure_from_the_learned_potentials": {"cell_angstrom": [10.5, 10.5, 29.0], "elements": "Si O Si Si Si O O O O Si O O Si O O O O O Si O O Si O O Si Si O Si O Si O O O O Si O O Si O Si O O O Si Si O Si Si Si O Si O O O Si O O O O O O O O Si O O O O O Si O O O Hf Hf Hf Hf Hf Hf O Hf O Hf O O O O O Hf Hf O O O O Hf O O O Hf O O O O O Hf O O O O Hf Hf Hf Hf O O O O O O O O Hf O Hf O O O Hf O O O O Hf O O O O Hf O Hf O O Hf O B B O B B O O O B B O Tm O O Tm O O O O O", "tags": "11110110001110111110001100100110001001000111100100111100011001000011011112122121111121212221122221111212121121221211221111211221112211222222122211111111111111111111", "positions_angstrom": [[0.448, 9.136, 14.398], [7.592, 1.952, 12.298], [5.849, 9.496, 13.923], [2.217, 7.207, 9.666], [8.864, 7.868, 6.501], [10.295, 1.736, 11.978], [1.615, 8.298, 10.809], [5.533, 2.681, 6.838], [7.373, 4.471, 6.198], [2.384, 2.802, 9.054], [1.948, 9.172, 14.957], [9.267, 3.78, 10.459], [7.599, 5.444, 13.766], [10.433, 10.126, 8.729], [7.342, 10.193, 11.228], [8.654, 1.331, 9.845], [9.344, 8.227, 10.411], [3.356, 1.728, 9.863], [8.112, 7.496, 9.582], [9.747, 3.645, 5.549], [7.304, 3.575, 8.642], [9.928, 2.061, 5.929], [5.558, 8.652, 15.236], [10.488, 9.206, 12.721], [4.35, 5.27, 8.958], [6.373, 3.944, 7.349], [4.798, 9.928, 10.518], [0.784, 9.171, 7.717], [3.167, 4.187, 8.839], [1.207, 5.634, 11.988], [2.168, 6.009, 13.215], [6.188, 0.344, 5.819], [8.029, 0.079, 7.665], [1.421, 7.861, 8.402], [0.06, 3.05, 11.145], [2.064, 2.247, 7.59], [4.922, 0.519, 8.172], [5.415, 4.706, 11.959], [10.311, 8.581, 6.58], [8.949, 4.845, 6.331], [3.718, 6.763, 9.038], [10.465, 6.661, 12.107], [8.154, 6.964, 13.896], [8.556, 4.488, 9.217], [4.694, 0.85, 9.719], [1.906, 10.106, 7.034], [2.13, 1.106, 6.457], [7.387, 1.281, 10.832], [5.07, 1.144, 6.672], [5.334, 5.141, 7.69], [6.098, 9.126, 11.101], [5.834, 8.552, 12.579], [5.974, 1.725, 10.223], [8.089, 5.914, 9.795], [7.746, 10.481, 6.059], [3.649, 1.097, 5.874], [9.071, 6.394, 5.826], [5.147, 4.923, 10.361], [6.965, 5.145, 12.309], [9.815, 1.931, 7.558], [0.899, 1.515, 5.458], [4.412, 5.666, 12.789], [9.45, 4.824, 7.888], [9.256, 0.728, 8.497], [8.181, 7.773, 7.986], [7.981, 8.925, 5.619], [1.785, 5.838, 10.451], [5.149, 3.212, 12.534], [8.751, 1.072, 5.342], [0.102, 8.129, 11.453], [6.662, 8.008, 10.098], [1.034, 2.853, 9.869], [6.469, 10.072, 17.539], [7.074, 9.151, 23.229], [6.218, 7.948, 16.983], [8.824, 6.567, 22.13], [5.321, 1.315, 22.127], [3.726, 7.301, 19.341], [5.322, 6.564, 22.131], [10.443, 6.292, 17.813], [6.411, 4.076, 16.535], [9.087, 9.549, 18.764], [8.734, 2.49, 18.541], [4.911, 8.953, 19.745], [1.821, 10.446, 23.598], [0.325, 3.06, 19.175], [0.077, 5.158, 21.651], [6.107, 2.129, 15.555], [0.073, 9.154, 23.23], [1.822, 6.565, 22.134], [0.069, 10.408, 21.646], [4.481, 3.292, 17.136], [1.683, 2.07, 17.544], [3.57, 10.403, 21.643], [0.073, 3.901, 23.232], [7.074, 2.428, 21.84], [1.82, 2.752, 23.655], [2.302, 8.837, 19.346], [7.238, 5.995, 19.476], [6.576, 5.74, 17.619], [1.685, 6.418, 19.952], [8.824, 8.002, 23.657], [10.033, 7.954, 14.983], [5.322, 10.444, 23.6], [7.036, 9.898, 19.51], [0.074, 7.684, 21.84], [9.162, 6.682, 20.049], [6.46, 5.071, 14.859], [8.82, 10.444, 23.604], [5.426, 1.303, 17.386], [8.824, 1.316, 22.129], [3.573, 9.151, 23.228], [3.516, 10.408, 19.499], [1.822, 8.005, 23.658], [8.522, 3.79, 16.466], [7.122, 7.948, 18.91], [7.074, 10.401, 21.644], [3.572, 7.677, 21.842], [5.311, 6.254, 20.07], [9.408, 1.024, 17.376], [5.349, 0.957, 19.564], [5.961, 1.774, 13.616], [0.072, 2.436, 21.837], [1.883, 0.327, 16.166], [0.545, 9.807, 17.531], [7.074, 7.678, 21.841], [8.82, 5.194, 23.601], [2.76, 3.54, 16.216], [8.637, 4.399, 19.301], [1.963, 1.387, 19.836], [5.323, 2.752, 23.654], [3.569, 5.151, 21.648], [0.078, 5.089, 19.558], [4.355, 7.324, 17.545], [7.07, 5.152, 21.646], [3.572, 2.428, 21.84], [5.32, 5.193, 23.604], [3.571, 3.9, 23.231], [8.824, 2.752, 23.657], [1.82, 1.317, 22.126], [0.773, 4.111, 12.143], [5.323, 8.003, 23.654], [7.073, 3.9, 23.229], [1.822, 5.195, 23.61], [8.716, 7.527, 15.034], [3.357, 5.452, 13.631], [10.466, 0.152, 14.819], [1.355, 2.158, 18.859], [0.594, 5.411, 16.965], [0.06, 4.874, 15.808], [8.026, 7.635, 16.17], [6.811, 2.643, 18.043], [9.302, 4.37, 15.502], [9.798, 10.324, 17.852], [1.748, 4.878, 17.439], [9.169, 0.532, 13.161], [7.224, 10.428, 14.0], [8.873, 4.48, 14.195], [0.25, 8.177, 19.117], [2.548, 1.872, 15.184], [8.375, 1.199, 19.956], [4.786, 0.225, 13.625], [3.392, 4.743, 14.787], [3.624, 0.269, 17.435]]}, "structure_after_r2SCAN": {"cell_angstrom": [10.5, 10.5, 29.0], "elements": "Si O Si Si Si O O O O Si O O Si O O O O O Si O O Si O O Si Si O Si O Si O O O O Si O O Si O Si O O O Si Si O Si Si Si O Si O O O Si O O O O O O O O Si O O O O O Si O O O Hf Hf Hf Hf Hf Hf O Hf O Hf O O O O O Hf Hf O O O O Hf O O O Hf O O O O O Hf O O O O Hf Hf Hf Hf O O O O O O O O Hf O Hf O O O Hf O O O O Hf O O O O Hf O Hf O O Hf O B B O B B O O O B B O Tm O O Tm O O O O O", "tags": "11110110001110111110001100100110001001000111100100111100011001000011011112122121111121212221122221111212121121221211221111211221112211222222122211111111111111111111", "positions_angstrom": [[0.393, 9.213, 14.364], [7.554, 2.022, 12.255], [5.712, 9.61, 13.854], [2.212, 7.196, 9.658], [8.864, 7.868, 6.501], [10.267, 1.75, 11.965], [1.604, 8.282, 10.805], [5.533, 2.681, 6.838], [7.373, 4.471, 6.198], [2.384, 2.802, 9.054], [1.875, 9.289, 14.956], [9.265, 3.792, 10.452], [7.524, 5.607, 13.689], [10.433, 10.126, 8.729], [7.308, 10.243, 11.224], [8.636, 1.338, 9.835], [9.319, 8.274, 10.388], [3.329, 1.717, 9.865], [8.099, 7.51, 9.577], [9.747, 3.645, 5.549], [7.304, 3.575, 8.642], [9.928, 2.061, 5.929], [5.34, 8.808, 15.165], [10.48, 9.212, 12.688], [4.35, 5.27, 8.958], [6.373, 3.944, 7.349], [4.773, 9.935, 10.49], [0.784, 9.171, 7.717], [3.167, 4.187, 8.839], [1.146, 5.659, 11.957], [2.088, 6.125, 13.167], [6.188, 0.344, 5.819], [8.029, 0.079, 7.665], [1.421, 7.861, 8.402], [0.057, 3.068, 11.146], [2.064, 2.247, 7.59], [4.922, 0.519, 8.172], [5.361, 4.823, 11.94], [10.311, 8.581, 6.58], [8.949, 4.845, 6.331], [3.718, 6.763, 9.038], [10.381, 6.659, 12.033], [8.118, 7.11, 13.816], [8.551, 4.5, 9.214], [4.67, 0.859, 9.709], [1.906, 10.106, 7.034], [2.13, 1.106, 6.457], [7.353, 1.331, 10.801], [5.07, 1.144, 6.672], [5.334, 5.141, 7.69], [6.078, 9.155, 11.08], [5.776, 8.609, 12.557], [5.932, 1.757, 10.21], [8.091, 5.929, 9.792], [7.746, 10.481, 6.059], [3.649, 1.097, 5.874], [9.071, 6.394, 5.826], [5.146, 4.954, 10.341], [6.9, 5.299, 12.238], [9.815, 1.931, 7.558], [0.899, 1.515, 5.458], [4.333, 5.79, 12.727], [9.45, 4.824, 7.888], [9.256, 0.728, 8.497], [8.181, 7.773, 7.986], [7.981, 8.925, 5.619], [1.748, 5.83, 10.426], [5.099, 3.338, 12.52], [8.751, 1.072, 5.342], [0.078, 8.137, 11.422], [6.654, 8.032, 10.094], [1.038, 2.873, 9.878], [6.278, 10.258, 17.432], [6.897, 9.37, 23.102], [6.036, 8.123, 16.892], [8.647, 6.786, 22.004], [5.144, 1.534, 22.001], [3.538, 7.49, 19.225], [5.145, 6.784, 22.005], [10.278, 6.523, 17.69], [6.21, 4.275, 16.426], [8.881, 9.767, 18.644], [8.55, 2.711, 18.425], [4.726, 9.156, 19.611], [1.644, 10.665, 23.472], [0.148, 3.269, 19.072], [-0.1, 5.378, 21.524], [5.956, 2.299, 15.466], [-0.104, 9.373, 23.103], [1.645, 6.784, 22.008], [-0.108, 10.627, 21.519], [4.291, 3.457, 17.032], [1.486, 2.264, 17.438], [3.394, 10.622, 21.517], [-0.104, 4.121, 23.105], [6.897, 2.648, 21.713], [1.643, 2.971, 23.529], [2.128, 9.048, 19.221], [7.061, 6.2, 19.362], [6.395, 5.929, 17.512], [1.505, 6.634, 19.838], [8.647, 8.222, 23.53], [9.938, 8.088, 14.99], [5.145, 10.663, 23.474], [6.856, 10.09, 19.392], [-0.103, 7.903, 21.713], [8.993, 6.899, 19.922], [6.363, 5.297, 14.774], [8.644, 10.664, 23.478], [5.258, 1.508, 17.31], [8.647, 1.535, 22.003], [3.396, 9.371, 23.102], [3.337, 10.606, 19.39], [1.645, 8.224, 23.532], [8.344, 3.983, 16.381], [6.941, 8.142, 18.814], [6.898, 10.621, 21.518], [3.395, 7.897, 21.716], [5.133, 6.473, 19.95], [9.191, 1.235, 17.242], [5.175, 1.163, 19.454], [5.888, 1.872, 13.551], [-0.105, 2.655, 21.71], [1.717, 0.515, 16.083], [0.358, 10.05, 17.456], [6.897, 7.897, 21.714], [8.643, 5.413, 23.475], [2.568, 3.711, 16.13], [8.468, 4.617, 19.187], [1.783, 1.599, 19.726], [5.146, 2.971, 23.527], [3.392, 5.37, 21.522], [-0.095, 5.3, 19.44], [4.171, 7.489, 17.439], [6.893, 5.371, 21.519], [3.395, 2.648, 21.714], [5.144, 5.412, 23.477], [3.394, 4.119, 23.105], [8.647, 2.972, 23.531], [1.643, 1.536, 21.999], [0.754, 4.13, 12.157], [5.146, 8.222, 23.528], [6.896, 4.119, 23.103], [1.645, 5.414, 23.484], [8.61, 7.683, 14.981], [3.288, 5.597, 13.588], [10.378, 0.235, 14.73], [1.163, 2.361, 18.756], [0.422, 5.615, 16.874], [-0.11, 5.056, 15.726], [7.848, 7.828, 16.064], [6.625, 2.866, 17.95], [9.147, 4.53, 15.42], [9.596, 10.55, 17.743], [1.564, 5.067, 17.367], [9.07, 0.52, 13.069], [7.097, 10.518, 13.974], [8.747, 4.587, 14.102], [0.065, 8.398, 19.016], [2.321, 2.067, 15.074], [8.218, 1.426, 19.838], [4.684, 0.347, 13.482], [3.328, 4.926, 14.764], [3.449, 0.484, 17.338]]}, "notes_on_the_results": {"known_limit": "Where our DFT code holds a lanthanide's 4f shell in the core, it uses pslibrary's PAW files with an added f projector. That projector was set by agreement with VASP, so a repeat in VASP isn't wholly independent. "}, "run_times": ["melt and quench of 2 cells with the learned potential PET-MAD, 64 runs (164 atoms): 2,099 to 4,952 s each on 4 vCPUs (AMD EPYC, Intel Xeon).", "r²SCAN relaxation in our DFT code, 128 runs (164 atoms): 104 to 811 s each on 16 vCPUs (AMD EPYC, Intel Xeon).", "HSE06 single point in our DFT code, 4 runs (164 atoms): 453 to 1,046 s each on 16 vCPUs (AMD EPYC, Intel Xeon)."]}